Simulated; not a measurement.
{"material": "amorphous SiO₂/largely crystalline HfO₂ with an oxide layer of 50% Ba and 50% Pa", "family": "dipole layers between amorphous silica and largely crystalline hafnia", "design": {"dopant": "Ba", "codopant": "Pa", "share": 50}, "added_cations_1e14_per_cm2": {"Ba": 3.63, "Pa": 3.63}, "method": "Learned potentials made this structure. NEP89 quenched the two films, and PET-MAD relaxed them, and then, with every mass set to 25 u, melted the middle of the stack at 5000 K, held it at 3200 K for 4.5 ps, cooled it to 1400 K in 9 ps and then to 100 K, and relaxed it. r²SCAN at 500 eV (PAW, Γ point, dipole correction) then relaxed it for up to 12 steps, towards 0.12 eV/Å. Atoms tagged 0 stayed where the potentials put them, and those tagged 2 moved as one body. The undoped stacks' and crystalline oxides' values were calculated beforehand in the DFT code, with the same PAW files. A threshold shift is the vacuum step of a blank, which is the same stack with a layer of HfO₂, less this stack's.", "check_against_measurements": "This method missed its check: for six elements, differences between mean shifts were 0.32 V off, where 0.25 was allowed and predicting no change gives 0.44. That supports a large change's direction, and not its size. The other quantities are unchecked. No measured shift was compared for Ba. No measured shift was compared for Pa.", "limits": "There is no silicon channel, gate metal or fixed charge, and the layer was put at the interface by hand. The potentials have no explicit long-range electrostatics. PET-MAD's energies favour large dipoles more than r²SCAN's do, so it probably exaggerates differences between layers. The slab's free faces can set its gap. The melt's height is fixed by an assumed volume for each oxide, which the added thickness mostly repeats.", "note": "This is one small glass. Its step scatters from glass to glass by 0.6 to 1.2 V, depending on the layer, so only the mean of many is a prediction. A state's shares are as the DFT code divides it among the atoms, and another division would give other shares.", "zero_of_the_shifts": "The blank only adds HfO₂ to HfO₂, which should shift nothing, yet its vacuum step lies 0.26 ± 0.05 V from that of the stack with no layer, for an unknown cause. So the zero of these shifts is unsure by about that much, and those from the blank were mostly more negative than the measured ones.", "threshold_shift_of_all_cells_V": {"mean": -0.665, "standard_error": 0.073, "cells": 128, "mean_from_the_stack_with_no_layer": -0.401}, "r2SCAN": {"vacuum_step_hafnia_less_silica_eV": -0.291, "slab_gap_eV": 2.966, "highest_filled_state_shares": {"Si": 0.0, "O": 0.95, "Hf": 0.05, "Ba": 0.0, "Pa": 0.0}, "lowest_empty_state_shares": {"Si": 0.0, "O": 0.1, "Hf": 0.0, "Ba": 0.0, "Pa": 0.9}, "threshold_shift_V": -1.237, "largest_force_left_eV_per_angstrom": 0.095, "dopants": {"Ba": {"effective_coordination_number": 5.99, "oxygen_bond_angstrom": 2.721, "share_of_its_oxygens_on_Si": 0.38, "share_of_its_oxygens_on_Hf": 0.54}, "Pa": {"effective_coordination_number": 5.48, "oxygen_bond_angstrom": 2.177, "share_of_its_oxygens_on_Si": 0.4, "share_of_its_oxygens_on_Hf": 0.45}}, "Si_O_Si_bridges": 43, "oxygens_on_one_Si": 10, "O_O_bonds": 0}, "structure_from_the_learned_potentials": {"cell_angstrom": [10.5, 10.5, 30.0], "elements": "Si O O O O O O O O O Si O Si O O Si Si Si O O O O Si O O O O O Si O O Si O O O Si Si O O O O O O O O Si O Si O O Si Si Si O Si Si Si Si O O Si O O Si O O O Si O O Si O O O Hf Hf Hf O O Hf Hf O O O O Hf O O O Hf O O Hf O O O Hf O O Hf Hf Hf O Hf O O O O Hf O Hf O O O Hf Hf O O O O Hf O Hf O Hf O O O O Hf O O O O O O O Hf O O O O Hf Hf Ba O O Pa O O Ba Ba O Pa O O O O Pa O O Ba Pa O O O", "tags": "1011111110001011000010010010010011111100010010001011111110001100110001112112111111112222111212121212212112212222211121222121221212221121112112221111111111111111111111", "positions_angstrom": [[7.723, 1.454, 11.297], [1.604, 3.578, 8.741], [8.441, 0.193, 12.058], [7.886, 2.722, 16.494], [7.18, 6.513, 12.397], [7.465, 9.655, 9.683], [5.776, 8.063, 15.928], [5.116, 4.744, 10.746], [6.091, 8.923, 13.243], [5.848, 6.997, 9.104], [1.526, 3.075, 7.208], [8.261, 9.441, 5.476], [0.601, 0.649, 13.94], [1.726, 1.472, 7.142], [9.509, 5.507, 11.834], [2.692, 7.691, 11.408], [8.939, 3.014, 6.123], [4.393, 4.19, 7.15], [9.164, 0.213, 7.6], [5.529, 4.785, 6.091], [1.948, 1.471, 13.478], [5.599, 0.946, 6.305], [9.341, 0.075, 5.982], [0.606, 10.413, 15.373], [7.541, 5.536, 7.661], [2.897, 3.779, 6.544], [6.181, 1.048, 10.902], [0.413, 10.182, 5.72], [8.28, 0.438, 8.92], [1.675, 6.789, 12.317], [4.138, 5.215, 8.382], [7.196, 8.347, 6.109], [2.003, 8.883, 10.552], [9.226, 8.144, 11.957], [10.205, 9.883, 10.132], [3.558, 1.613, 13.656], [1.279, 9.946, 9.566], [4.402, 2.776, 12.786], [1.435, 9.415, 7.96], [3.192, 10.084, 6.072], [8.231, 4.339, 5.419], [8.658, 1.626, 9.934], [5.116, 2.912, 7.846], [6.744, 0.899, 8.635], [8.325, 6.773, 9.895], [7.1, 5.345, 6.101], [7.702, 2.66, 7.146], [7.386, 6.855, 8.605], [0.322, 10.03, 12.772], [7.171, 6.848, 5.421], [1.628, 2.644, 10.115], [4.709, 5.955, 9.682], [4.048, 3.99, 11.749], [0.371, 2.863, 11.098], [5.848, 10.283, 9.734], [8.526, 6.735, 11.509], [9.648, 9.672, 11.695], [1.708, 10.411, 6.704], [7.702, 8.119, 7.638], [9.097, 1.572, 5.331], [2.273, 5.709, 13.45], [3.685, 5.207, 12.774], [4.488, 10.1, 8.301], [6.295, 1.896, 7.443], [1.76, 1.007, 9.806], [3.946, 1.9, 15.175], [5.653, 8.899, 6.126], [4.717, 10.113, 6.692], [10.487, 3.394, 6.634], [2.917, 3.283, 10.853], [4.819, 9.416, 12.403], [3.514, 6.796, 10.351], [4.702, 5.977, 24.669], [8.865, 9.618, 20.627], [5.178, 5.833, 19.18], [6.141, 9.48, 23.142], [10.362, 2.492, 19.363], [7.83, 2.747, 12.234], [3.551, 9.537, 20.276], [7.545, 0.711, 20.432], [2.694, 7.727, 20.427], [0.1, 2.405, 17.239], [6.348, 2.467, 21.05], [6.63, 6.034, 20.774], [2.26, 5.979, 24.618], [0.89, 2.479, 23.137], [9.953, 9.478, 24.669], [5.026, 0.73, 22.851], [3.824, 5.898, 20.799], [4.995, 2.462, 19.392], [9.542, 9.038, 17.437], [10.275, 7.729, 22.854], [7.608, 8.354, 16.941], [5.027, 7.728, 22.855], [8.183, 7.131, 15.374], [10.276, 4.23, 22.853], [10.377, 9.292, 19.367], [2.26, 2.479, 24.61], [6.185, 0.925, 18.962], [8.806, 4.227, 24.246], [6.144, 2.478, 23.147], [7.67, 4.048, 20.547], [9.953, 5.978, 24.668], [7.549, 7.998, 20.527], [6.402, 3.986, 19.01], [5.026, 4.227, 22.854], [2.302, 0.726, 22.655], [6.985, 6.181, 17.7], [0.891, 5.98, 23.143], [2.26, 9.482, 24.615], [3.554, 4.226, 24.243], [7.511, 2.481, 24.625], [7.554, 4.224, 22.662], [9.279, 7.278, 19.752], [2.57, 4.251, 20.556], [0.101, 5.948, 19.059], [7.554, 0.734, 22.662], [1.126, 2.528, 20.974], [7.553, 7.728, 22.661], [4.701, 9.478, 24.666], [3.554, 0.727, 24.24], [8.924, 0.932, 18.725], [6.14, 5.977, 23.144], [6.334, 5.07, 15.115], [3.555, 7.727, 24.244], [7.511, 9.482, 24.615], [6.38, 9.562, 21.103], [2.304, 4.23, 22.656], [1.147, 9.325, 21.026], [8.805, 7.728, 24.245], [9.954, 2.477, 24.666], [10.275, 0.728, 22.851], [4.005, 7.334, 18.754], [3.676, 2.514, 20.922], [4.702, 2.476, 24.669], [1.26, 4.165, 18.963], [3.436, 1.368, 18.684], [2.494, 0.728, 20.459], [7.511, 5.98, 24.617], [0.883, 0.594, 19.19], [8.848, 2.376, 20.746], [2.303, 7.728, 22.66], [0.891, 9.479, 23.141], [8.806, 0.728, 24.245], [0.398, 7.745, 15.365], [9.194, 4.404, 19.273], [10.117, 5.82, 17.095], [6.174, 6.971, 14.231], [3.924, 4.253, 18.795], [7.602, 10.262, 16.089], [6.512, 2.043, 14.475], [4.495, 9.698, 17.794], [1.192, 5.931, 20.923], [9.248, 0.977, 16.601], [9.042, 4.438, 14.6], [3.666, 8.277, 12.583], [2.502, 6.308, 14.904], [4.274, 0.279, 13.068], [9.868, 3.678, 12.822], [4.98, 9.396, 10.779], [6.819, 8.516, 18.74], [2.366, 3.645, 16.534], [8.142, 4.946, 16.483], [9.898, 1.745, 14.112], [1.281, 4.426, 13.56], [1.261, 7.74, 18.899]]}, "structure_after_r2SCAN": {"cell_angstrom": [10.5, 10.5, 30.0], "elements": "Si O O O O O O O O O Si O Si O O Si Si Si O O O O Si O O O O O Si O O Si O O O Si Si O O O O O O O O Si O Si O O Si Si Si O Si Si Si Si O O Si O O Si O O O Si O O Si O O O Hf Hf Hf O O Hf Hf O O O O Hf O O O Hf O O Hf O O O Hf O O Hf Hf Hf O Hf O O O O Hf O Hf O O O Hf Hf O O O O Hf O Hf O Hf O O O O Hf O O O O O O O Hf O O O O Hf Hf Ba O O Pa O O Ba Ba O Pa O O O O Pa O O Ba Pa O O O", "tags": "1011111110001011000010010010010011111100010010001011111110001100110001112112111111112222111212121212212112212222211121222121221212221121112112221111111111111111111111", "positions_angstrom": [[7.796, 1.443, 11.311], [1.604, 3.578, 8.741], [8.536, 0.178, 12.047], [8.26, 2.937, 16.384], [7.46, 6.324, 12.371], [7.478, 9.644, 9.663], [6.104, 8.324, 15.67], [5.242, 4.716, 10.656], [6.276, 8.715, 12.926], [5.848, 6.997, 9.104], [1.526, 3.075, 7.208], [8.261, 9.441, 5.476], [0.912, 0.699, 13.739], [1.726, 1.472, 7.142], [9.826, 5.552, 11.611], [2.768, 7.725, 11.409], [8.939, 3.014, 6.123], [4.393, 4.19, 7.15], [9.164, 0.213, 7.6], [5.529, 4.785, 6.091], [2.273, 1.372, 13.147], [5.599, 0.946, 6.305], [9.341, 0.075, 5.982], [1.02, 10.553, 15.201], [7.541, 5.536, 7.661], [2.897, 3.779, 6.544], [6.26, 1.032, 10.917], [0.413, 10.182, 5.72], [8.28, 0.438, 8.92], [1.803, 6.786, 12.336], [4.138, 5.215, 8.382], [7.196, 8.347, 6.109], [2.037, 8.854, 10.517], [9.354, 8.135, 11.913], [10.255, 9.902, 10.099], [3.833, 1.588, 13.534], [1.33, 9.942, 9.553], [4.644, 2.712, 12.609], [1.435, 9.415, 7.96], [3.192, 10.084, 6.072], [8.231, 4.339, 5.419], [8.689, 1.62, 9.919], [5.116, 2.912, 7.846], [6.744, 0.899, 8.635], [8.375, 6.779, 9.849], [7.1, 5.345, 6.101], [7.702, 2.66, 7.146], [7.386, 6.855, 8.605], [0.459, 10.015, 12.695], [7.171, 6.848, 5.421], [1.707, 2.621, 10.096], [4.744, 5.943, 9.667], [4.193, 3.939, 11.648], [0.464, 2.812, 11.095], [5.879, 10.297, 9.731], [8.725, 6.704, 11.429], [9.739, 9.673, 11.66], [1.708, 10.411, 6.704], [7.702, 8.119, 7.638], [9.097, 1.572, 5.331], [2.445, 5.655, 13.381], [3.84, 5.135, 12.701], [4.488, 10.1, 8.301], [6.295, 1.896, 7.443], [1.851, 0.99, 9.781], [4.11, 2.0, 15.043], [5.653, 8.899, 6.126], [4.717, 10.113, 6.692], [10.487, 3.394, 6.634], [3.025, 3.27, 10.775], [4.953, 9.392, 12.355], [3.595, 6.783, 10.401], [5.074, 6.349, 24.311], [9.223, 9.95, 20.345], [5.537, 6.221, 18.819], [6.513, 9.852, 22.784], [10.726, 2.817, 19.044], [7.949, 2.738, 12.235], [3.918, 9.912, 19.922], [7.893, 1.05, 20.082], [3.061, 8.101, 20.073], [0.383, 2.708, 16.941], [6.705, 2.854, 20.676], [6.981, 6.382, 20.426], [2.632, 6.351, 24.26], [1.262, 2.851, 22.779], [10.325, 9.851, 24.31], [5.398, 1.102, 22.493], [4.188, 6.281, 20.448], [5.357, 2.84, 19.032], [9.87, 9.351, 17.112], [10.647, 8.101, 22.496], [7.944, 8.62, 16.647], [5.399, 8.1, 22.497], [8.418, 7.275, 15.11], [10.648, 4.602, 22.495], [10.718, 9.652, 19.069], [2.632, 2.852, 24.252], [6.548, 1.31, 18.596], [9.178, 4.6, 23.888], [6.516, 2.851, 22.789], [8.013, 4.412, 20.199], [10.325, 6.351, 24.31], [7.903, 8.353, 20.191], [6.822, 4.335, 18.575], [5.398, 4.6, 22.496], [2.674, 1.099, 22.297], [7.35, 6.593, 17.488], [1.264, 6.352, 22.784], [2.632, 9.855, 24.257], [3.926, 4.599, 23.885], [7.883, 2.854, 24.266], [7.926, 4.597, 22.304], [9.635, 7.624, 19.431], [2.947, 4.62, 20.217], [0.48, 6.326, 18.738], [7.926, 1.106, 22.304], [1.502, 2.874, 20.625], [7.925, 8.101, 22.303], [5.073, 9.85, 24.308], [3.926, 1.099, 23.882], [9.323, 1.161, 18.457], [6.512, 6.35, 22.786], [6.611, 5.123, 15.209], [3.927, 8.099, 23.886], [7.883, 9.854, 24.257], [6.734, 9.932, 20.745], [2.676, 4.603, 22.298], [1.515, 9.678, 20.665], [9.178, 8.1, 23.887], [10.326, 2.85, 24.308], [10.647, 1.1, 22.492], [4.376, 7.72, 18.405], [4.053, 2.882, 20.574], [5.074, 2.848, 24.311], [1.593, 4.509, 18.653], [3.79, 1.766, 18.331], [2.874, 1.101, 20.109], [7.883, 6.352, 24.259], [1.263, 0.941, 18.84], [9.196, 2.749, 20.38], [2.676, 8.101, 22.302], [1.263, 9.851, 22.783], [9.179, 1.1, 23.887], [0.669, 7.898, 15.024], [9.513, 4.769, 18.885], [10.395, 6.134, 16.805], [6.474, 6.975, 14.16], [4.298, 4.627, 18.464], [7.945, 10.554, 15.788], [6.67, 2.383, 14.525], [4.858, 10.077, 17.431], [1.559, 6.297, 20.576], [9.646, 1.151, 16.345], [9.249, 4.581, 14.446], [3.683, 8.392, 12.588], [2.705, 6.246, 14.831], [4.662, 0.236, 13.194], [9.994, 3.773, 12.746], [4.943, 9.452, 10.731], [7.179, 8.944, 18.42], [2.665, 3.865, 16.303], [8.466, 5.07, 16.516], [10.24, 1.821, 13.945], [1.463, 4.374, 13.467], [1.614, 8.088, 18.546]]}, "run_times": ["melt and quench of 2 cells with the learned potential PET-MAD, 64 runs (166 atoms): 2,533 to 7,048 s each on 4 vCPUs (AMD EPYC, Intel Xeon).", "r²SCAN relaxation, 128 runs (166 atoms): 292 to 1,799 s each on 16 vCPUs (AMD EPYC, Intel Xeon).", "HSE06 single point, 4 runs (166 atoms): 450 to 884 s each on 16 vCPUs (AMD EPYC, Intel Xeon)."]}